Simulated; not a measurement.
{"subject": "Segregation of Sn in place of Ti to the (113) twin boundary of TiSi2 (C54)", "series": ["Guests in place of Ti at the (113) twin boundary of TiSi2 (C54), in which the guest changes", "Sn in place of Ti at the grain boundaries of TiSi2 (C54), in which the boundary changes"], "method": "Plane-wave PAW r²SCAN, at a cutoff of 360 eV, with no spin–orbit coupling, zero-point energy or entropy. The periodic cell has 144 sites and one guest for every 0.72 nm² of the boundary, 8.3 Å from its images. Its size is fixed, and its second boundary, whose atoms are held, is 14.3 Å away. The learned potential PET-MAD proposed forms at the boundary from 43 starts. r²SCAN relaxed 6 of those forms, mostly the likeliest to be lowest. The perfect crystal, in a cell of 96 sites, was searched likewise. Throughout, the perfect crystal included, the guest replaces one Ti atom. It may prefer another sort of site, which isn't compared here. A guest beside a vacancy wasn't tried, and a large one may lie lower there. Relaxations ran to 0.015 eV/Å, looser than the program's default, on 5 k-points with a Gaussian smearing of 0.25 eV. Each energy is a single point on 28 k-points, at a smearing of 0.15 eV, with a search for lower electronic states, extrapolated to no smearing. In those the program solves a few k-points and interpolates to the rest, which isn't its default, and the search's trials take a coarser mesh. The other cells' meshes are about as dense. The other methods are such single points on r²SCAN's lowest structures, scaled to their own volume of TiSi2: PBEsol (330 eV, lengths × 0.996) and RPBE (330 eV, lengths × 1.0114). Neighbours are an element's atoms up to 1.25 times as far as its nearest. A segregation energy is a form's energy less that of the guest's lowest form in the perfect crystal, so a negative one means that the boundary binds it. The perfect crystal's lowest form was also relaxed in r²SCAN in a cell of 384 sites. That changes its lowest energy by -0.11 eV in r²SCAN, and the segregation energies count from there. PBEsol and RPBE take r²SCAN's change. Whether the guest would dissolve or precipitate isn't tested.", "known_errors": "In our tests on 6 cases in conducting compounds, twice the area moved the lowest segregation energy by 0.03 eV on average (3% of the mean size, and at most 0.05 eV), and the change in the work of separation by 0.02 eV on average (2% of the mean size, and at most 0.03 eV). Harder searches on other potentials found a form over 0.05 eV lower, in the bulk or at the boundary, in 1 of 20 random cases, and on the faces in 1 of 20. The wider cells were of NiAl, RuAl and TiN, the searches were in those, ZrN and TaN, and neither had a silicide or an antisite. ", "lab_check": "Too few measurements could be compared to pass or fail our segregation energies in conducting compounds. Against the only one, a loosely measured free energy in NiAl, r²SCAN bound the guest too strongly, by 438% of the measured size.", "clean_boundary": {"method": "r²SCAN", "crystal": "C54", "disorientation_deg": 68.98, "energy_J_m2": 1.369, "excess_volume_A": 0.21, "work_of_separation_J_m2": 2.84, "roomiest_hole_radius_A": 2.13, "roomiest_hole_radius_in_the_bulk_A": 1.74, "repeat_in_coincidence_cells": 1, "found_by": "A search of 7,218 trials on interatomic potentials, ranked by the learned PET-MAD, varied the grains' slide, the boundary's number of atoms and its repeat, at the crystal's composition. r²SCAN relaxed the lowest candidates, and this is the lowest of those that ended soundly, or the simplest that ties with it. Another form lies within 3% of its energy."}, "in_the_perfect_crystal": [{"form": "in place of Ti", "r²SCAN": {"site_without_the_guest": {"neighbours": "10 Si at a mean 2.67 Å and 4 Ti at a mean 3.19 Å", "Voronoi_volume_A3": 14.0}, "guest_to_neighbours_A": {"Si": [2.74, 2.74, 2.74, 2.74, 2.96, 2.96, 2.96, 2.96, 3.01, 3.01], "Ti": [3.17, 3.18, 3.18, 3.18]}, "guest_Voronoi_volume_A3": 17.0, "largest_move_of_the_host_A": 0.23, "guest_Bader_charge_e": 0.22}}], "at_the_boundary": [{"form": "in place of Ti, 0.5 Å from the plane", "such_places_per_nm2": 2.79, "r²SCAN": {"site_without_the_guest": {"neighbours": "8 Si at a mean 2.63 Å and 4 Ti at a mean 3.24 Å", "Voronoi_volume_A3": 15.1}, "guest_off_that_site_A": 1.12, "guest_to_neighbours_A": {"Si": [2.72, 2.76, 2.79, 2.8, 2.85, 3.08, 3.18, 3.34], "Ti": [2.83, 2.97, 2.98]}, "guest_Voronoi_volume_A3": 18.6, "largest_move_of_the_host_A": 1.14, "guest_Bader_charge_e": 0.16, "segregation_energy_eV": -2.07}}, {"form": "in place of Ti, 1.3 Å from the plane (the roomiest site)", "such_places_per_nm2": 2.79, "r²SCAN": {"site_without_the_guest": {"neighbours": "8 Si at a mean 2.66 Å and 5 Ti at a mean 3.24 Å", "Voronoi_volume_A3": 15.9}, "guest_off_that_site_A": 0.37, "guest_to_neighbours_A": {"Si": [2.62, 2.67, 2.78, 2.91, 2.95, 2.96, 3.17, 3.21], "Ti": [2.95, 2.96, 3.0, 3.22]}, "guest_Voronoi_volume_A3": 18.1, "largest_move_of_the_host_A": 0.77, "guest_Bader_charge_e": 0.07, "segregation_energy_eV": -1.21}}, {"form": "in place of Ti, 0.5 Å from the plane", "such_places_per_nm2": 2.79, "r²SCAN": {"site_without_the_guest": {"neighbours": "10 Si at a mean 2.72 Å and 4 Ti at a mean 3.29 Å", "Voronoi_volume_A3": 15.3}, "guest_to_neighbours_A": {"Si": [2.79, 2.8, 2.82, 2.84, 2.86, 2.92, 2.97, 3.07, 3.14, 3.33], "Ti": [3.19, 3.35, 3.42, 3.52]}, "guest_Voronoi_volume_A3": 19.0, "largest_move_of_the_host_A": 0.74, "guest_Bader_charge_e": 0.24, "segregation_energy_eV": -0.97}}, {"form": "in place of Ti, 2.0 Å from the plane", "such_places_per_nm2": 2.79, "r²SCAN": {"site_without_the_guest": {"neighbours": "10 Si at a mean 2.67 Å and 3 Ti at a mean 3.16 Å", "Voronoi_volume_A3": 14.3}, "guest_off_that_site_A": 0.33, "guest_to_neighbours_A": {"Si": [2.55, 2.7, 2.74, 2.83, 2.84, 2.86, 2.91, 2.92, 3.05], "Ti": [2.94, 3.05, 3.08]}, "guest_Voronoi_volume_A3": 16.5, "largest_move_of_the_host_A": 0.37, "guest_Bader_charge_e": 0.15, "segregation_energy_eV": -0.51}}, {"form": "in place of Ti, 2.9 Å from the plane (the tightest site)", "such_places_per_nm2": 2.79, "r²SCAN": {"site_without_the_guest": {"neighbours": "10 Si at a mean 2.65 Å and 4 Ti at a mean 3.19 Å", "Voronoi_volume_A3": 13.8}, "guest_to_neighbours_A": {"Si": [2.62, 2.67, 2.67, 2.88, 2.88, 2.9, 2.95, 2.97, 3.18], "Ti": [3.02, 3.08, 3.12, 3.66]}, "guest_Voronoi_volume_A3": 17.6, "largest_move_of_the_host_A": 1.41, "guest_Bader_charge_e": 0.17, "segregation_energy_eV": -0.39}}, {"form": "in place of Ti, 3.5 Å from the plane", "such_places_per_nm2": 2.79, "r²SCAN": {"site_without_the_guest": {"neighbours": "10 Si at a mean 2.67 Å and 4 Ti at a mean 3.21 Å", "Voronoi_volume_A3": 14.0}, "guest_to_neighbours_A": {"Si": [2.65, 2.69, 2.7, 2.84, 2.87, 2.91, 2.94, 3.06, 3.11, 3.12], "Ti": [3.02, 3.26, 3.29, 3.36]}, "guest_Voronoi_volume_A3": 17.1, "largest_move_of_the_host_A": 0.44, "guest_Bader_charge_e": 0.23, "segregation_energy_eV": -0.18}}], "lowest_form": {"segregation_energy_eV": {"r²SCAN": -2.07, "PBEsol": -1.93, "RPBE": -1.88}, "agreement": "The methods agree on the sign. In r²SCAN, PBEsol and RPBE the boundary binds the guest. They span 0.19 eV, or 9% of the largest."}, "cohesion": {"method": "The cell is parted at a weak cut, though not the weakest, by 13 Å of vacuum, with a dipole correction, and relaxed. The change in the work of separation is the guest's energy on the faces less that in its lowest form at the boundary (Rice and Wang's measure), so a positive one strengthens it and a negative one embrittles it. This is ideal brittle parting, with no plasticity, and it matters only as far as the guest gathers there. r²SCAN relaxed 3 of the potential's forms on the faces.", "lab_check": "Too few measurements could be compared to pass or fail our changes to cohesion in conducting compounds. r²SCAN had the right sign for 0 of 2 guests that mechanical tests find to strengthen NiAl's boundaries, or for 2 of 2 with the guest left where the cut finds it. No other compound was checked.", "doubts": ["Some of these results are doubtful; see the notes after them."], "with_the_guest_in_its_lowest_form_on_or_just_under_either_face": {"form": "in place of Ti, 0.3 Å beneath the outermost plane of a face that ends in Si", "r²SCAN": {"site_without_the_guest": {"neighbours": "6 Si at a mean 2.63 Å and 2 Ti at a mean 3.12 Å"}, "guest_off_that_site_A": 0.41, "guest_to_neighbours_A": {"Si": [2.74, 2.79, 2.8, 2.83], "Ti": [3.31, 3.35]}, "largest_move_of_the_host_A": 1.51, "guest_Bader_charge_e": 0.27, "change_in_work_function_eV": 0.2, "segregation_energy_eV": -4.56}, "change_in_work_of_separation_eV_per_guest": {"r²SCAN": -2.5, "PBEsol": -2.51, "RPBE": -2.45}, "at_this_coverage": {"r²SCAN": {"J_m2": -0.56, "percent_of_the_clean_work": -19.7}}, "agreement": "The methods agree on the sign. In r²SCAN, PBEsol and RPBE it lowers the work of this parting, which may not be the easiest. They span 0.06 eV, or 2% of the largest."}, "with_the_guest_left_where_that_cut_finds_it": {"form": "in place of Ti, 0.7 Å beneath the outermost plane of a face that ends in Si, though open to the vacuum", "r²SCAN": {"site_without_the_guest": {"neighbours": "7 Si at a mean 2.66 Å and 3 Ti at a mean 3.19 Å"}, "guest_off_that_site_A": 0.39, "guest_to_neighbours_A": {"Si": [2.72, 2.82, 2.83, 2.86, 2.98, 3.14], "Ti": [3.17, 3.19, 3.5]}, "largest_move_of_the_host_A": 2.28, "guest_Bader_charge_e": 0.2, "change_in_work_function_eV": 0.03, "segregation_energy_eV": -3.58}, "change_in_work_of_separation_eV_per_guest": {"r²SCAN": -1.51, "PBEsol": -1.79, "RPBE": -1.58}, "at_this_coverage": {"r²SCAN": {"J_m2": -0.34, "percent_of_the_clean_work": -11.9}}, "agreement": "The methods agree on the sign. In r²SCAN, PBEsol and RPBE it lowers the work of this parting, which isn't the easiest. They span 0.28 eV, or 16% of the largest."}, "notes_on_the_results": {"doubts": ["So its faces are metastable, and the value of a guest that disturbs them is unsure by up to about 0.5 eV."]}}, "structure": {"about": "The lowest form at the boundary, relaxed in r²SCAN, in Å, from the guest outwards. The boundary is normal to z.", "cell": [[9.515, 0.0, 0.0], [3.6, 7.522, 0.0], [0.0, 0.0, 28.52]], "atoms": "Sn 0.00 0.00 0.00; Si 2.10 -1.13 1.30; Si -1.76 -1.47 -1.53; Si 0.92 1.99 -1.73; Si -2.44 1.37 0.15; Ti -0.27 -2.02 1.97; Si 0.93 2.11 1.67; Ti -1.52 0.94 -2.37; Ti -1.35 0.91 2.50; Si -2.63 -1.00 1.24; Si 3.10 0.74 -0.04; Si 0.92 -0.17 -3.21; Si 0.95 -0.25 3.31; Si 0.92 -2.48 -2.25; Si -1.31 3.17 -1.13; Si -1.27 3.22 1.17; Si 3.28 -1.52 -1.41; Ti 2.10 -3.39 0.00; Ti -4.06 -0.30 -0.76; Ti 3.33 0.85 2.45; Ti 3.29 0.94 -2.50; Ti -2.68 -3.31 -0.01; Si -1.52 -1.28 -4.01; Si -1.47 -1.37 4.08; Si 3.21 3.13 1.12; Si -0.28 2.70 -3.84; Si 2.16 -3.24 2.69; Si 3.39 3.18 -1.13; Ti 0.92 2.13 4.25; Si -2.62 -3.16 2.69; Ti -1.56 -3.62 -3.06; Si -3.80 -0.24 3.27; Si -1.49 3.24 3.58; Si -3.87 -0.18 -3.29; Si -4.01 -2.44 -2.23; Si 3.17 -1.28 -3.98; Si 2.00 1.64 -4.61; Si -1.41 0.94 5.05; Si 3.28 -1.39 4.05; Ti -0.32 0.48 -5.38; Ti 0.84 -2.42 -4.79; Ti 0.92 -2.51 4.83; Si -2.72 1.62 -4.58; Ti -5.03 -1.96 1.87; Si 3.26 3.23 3.55; Si 0.89 -0.16 5.82; Si 5.45 2.07 1.72; Si 3.34 0.93 5.03; Si 5.58 2.08 -1.78; Si 4.45 2.74 -3.88; Si 2.07 -0.66 -6.16; Ti -3.91 -2.44 -4.79; Ti -3.84 -2.49 4.84; Si -2.70 -0.67 -6.16; Si -1.50 -3.58 -5.60; Ti -1.48 -1.29 6.60; Si -1.47 -3.65 5.67; Si -0.36 2.83 -6.35; Si -0.29 2.76 6.39; Si -3.87 -0.15 5.80; Ti 4.41 0.49 -5.39; Si -0.38 -1.76 -6.93; Ti 5.69 2.11 4.25; Ti 3.29 -1.30 6.58; Ti 2.04 1.70 -7.15; Ti 2.11 1.61 7.17; Ti -2.65 1.61 7.17; Ti -2.72 1.69 -7.13; Si 0.92 -2.46 7.38; Ti -6.29 -3.66 -3.08; Si -0.31 0.55 -7.93; Si -0.25 0.46 7.96; Si 4.40 2.84 -6.37; Si 4.45 2.75 6.38; Ti 2.02 -2.92 -7.72; Si -3.84 -2.45 7.39; Ti -2.74 -2.92 -7.72; Si -5.14 -1.76 -6.92; Si 2.02 -0.56 -8.64; Si 2.06 -0.66 8.70; Si -1.52 -3.56 8.16; Si -2.74 -0.56 -8.64; Si 4.45 0.55 -7.93; Si -6.26 -3.58 -5.60; Si -2.70 -0.65 8.71; Si 4.51 0.46 7.95; Si -6.23 -3.65 5.67; Si -1.50 3.46 -8.50; Ti -0.27 2.81 8.92; Si 0.81 2.37 -9.27; Ti -0.38 -1.71 -9.46; Ti -0.30 -1.80 9.52; Si 3.26 3.46 -8.50; Si 2.13 1.65 9.70; Si -2.63 1.65 9.71; Ti -1.53 1.18 -10.09; Ti 4.48 2.81 8.92; Si -0.33 0.57 10.47; Ti 3.23 1.18 -10.09; Si 0.88 0.05 -10.74; Si 2.02 -2.80 -10.25; Si -6.28 -3.56 8.16; Ti -5.13 -1.72 -9.46; Ti -5.06 -1.80 9.52; Si 2.09 -2.96 10.33; Si -2.74 -2.80 -10.25; Si 5.57 2.36 -9.26; Si -2.66 -2.96 10.33; Si 4.43 0.57 10.47; Si -3.88 0.05 -10.74; Ti 2.10 -0.62 11.24; Ti -2.66 -0.61 11.24; Si -1.54 3.54 -11.00; Si -1.51 3.46 11.04; Si -1.56 -1.00 -11.62; Si 3.21 3.54 -11.00; Si 3.25 3.45 11.04; Ti 0.78 2.41 -11.79; Si 3.20 -1.00 -11.62; Ti 0.89 2.35 11.84; Si -0.29 -1.81 12.08; Ti 0.83 -2.26 -12.43; Si -1.51 1.19 12.63; Si -1.50 1.25 -12.76; Si 3.25 1.19 12.63; Si 0.73 0.12 13.13; Si 0.94 0.16 -13.13; Si -5.05 -1.81 12.09; Ti -3.93 -2.26 -12.43; Si 3.26 1.25 -12.76; Ti 5.54 2.41 -11.79; Ti 5.65 2.35 11.84; Si 1.94 -2.76 12.98; Si -1.58 -3.15 -12.95; Si -2.82 -2.76 12.98; Si -3.82 0.16 -13.13; Si 3.18 -3.15 -12.95; Si -4.03 0.12 13.13; Ti -1.47 3.52 13.57; Ti -1.51 -0.95 -14.25; Ti 3.29 3.52 13.57; Si 0.88 2.56 -14.25; Ti 3.25 -0.95 -14.25; Si 5.64 2.56 -14.25"}, "run_times": ["relaxations with the learned potential PET-MAD, which propose the guest's sites, 3 runs (96 to 144 atoms): 42 to 485 s each on 16 vCPUs (AMD EPYC, Intel Xeon).", "r²SCAN relaxation, 21 runs (96 to 144 atoms): 55 to 1,082 s each on 8 vCPUs (AMD EPYC, AMD EPYC 9755, Intel Xeon).", "r²SCAN single point, with a search for lower electronic states, in the DFT code, 4 runs (96 atoms): 248 to 332 s each on 8 vCPUs (AMD EPYC).", "PBEsol stresses of the perfect crystal, for its lattice, in the DFT code (6 atoms): 76 s on 16 vCPUs (AMD EPYC).", "PBEsol single point, with a search for lower electronic states, in the DFT code, 2 runs (96 atoms): 150 to 220 s each on 8 vCPUs (AMD EPYC).", "RPBE stresses of the perfect crystal, for its lattice, in the DFT code (6 atoms): 59 s on 16 vCPUs (AMD EPYC).", "RPBE single point, with a search for lower electronic states, in the DFT code, 2 runs (96 atoms): 133 to 164 s each on 8 vCPUs (AMD EPYC, Intel Xeon).", "r²SCAN single point, with a search for lower electronic states, in the DFT code (144 atoms): 31 s on one H200.", "r²SCAN single point, with a search for lower electronic states, in the DFT code, 8 runs (144 atoms): 388 to 795 s each on 16 vCPUs (AMD EPYC, Intel Xeon, Intel Xeon Platinum 8488C).", "PBEsol single point, with a search for lower electronic states, in the DFT code, 3 runs (144 atoms): 188 to 803 s each on 16 vCPUs (AMD EPYC, Intel Xeon).", "PBEsol single point, with a search for lower electronic states, in the DFT code (144 atoms): 20 s on one H200.", "RPBE single point, with a search for lower electronic states, in the DFT code, 3 runs (144 atoms): 192 to 366 s each on 16 vCPUs (AMD EPYC, Intel Xeon).", "RPBE single point, with a search for lower electronic states, in the DFT code, 2 runs (144 atoms): 18 to 22 s each on one H200.", "r²SCAN single point, with a search for lower electronic states, in the DFT code, 3 runs (144 to 384 atoms): 56 to 75 s each on one H100.", "PBEsol single point, with a search for lower electronic states, in the DFT code (144 atoms): 24 s on one H100.", "r²SCAN relaxation (384 atoms): 236 s on 16 vCPUs (AMD EPYC)."]}